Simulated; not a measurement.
{"formula": "RbK2O(NO2)", "space_group": "I4cm", "property": "band gap", "method": {"name": "HSE06, without phonons or spin–orbit coupling, but for the values that name the coupling", "program": "dft", "known_error": "In our tests on 150 semiconductors to which it gave 1 to 4 eV, HSE06 missed the measured gap by 0.3 eV on average, and was up to about 1 eV too narrow in ionic ones."}, "notes": ["HSE06's band edges were sought on its k-mesh, at points where the ground state's bands lie at or near their edges, and where its own levels pointed to a narrower gap. So a place that symmetry doesn't fix is usually taken from those bands, and is only rough.", "The change that spin–orbit coupling makes to the gap is from HSE06 made self-consistent with it.", "Coordinates of k are in the reciprocal axes of the conventional cell."], "structure": {"cell": {"a": 7.215, "c": 10.944}, "sites": [["Rb", "4a", 0, 0, 0], ["K", "8c", 0.1878, 0.6878, 0.2392], ["N", "4b", 0.5, 0, 0.4807], ["O", "4a", 0, 0, 0.2552], ["O", "8c", 0.1043, 0.6043, 0.5432]], "relaxed_in": "r²SCAN", "starting_structure": "a calculated one, made by putting other elements into a structure from the Materials Project or the Crystallography Open Database and relaxing it with the learned potential PET-OMat"}, "values": {"band_gap_eV": 1.16, "gap_type": "indirect", "valence_top_at": "Γ", "conduction_bottom_at": "zone-boundary point k = (0.5, 0.5, 0)", "least_direct_gap_eV": 1.22, "least_direct_gap_at": "near k = (0.28, 0, 0)", "band_gap_with_spin_orbit_eV": 1.16, "least_direct_gap_with_spin_orbit_eV": 1.22}, "ground_state": {"method": "r²SCAN", "program": "dft", "energy_above_hull_meV_per_atom": 35, "band_gap_eV": 0.18, "magnetic_order": "none"}, "run_times": {"this_property": ["HSE06 single point with band energies, 2 runs (14 atoms, bands at 5 k-points): 22 s (3×3×3 k-mesh) and 63 s (75 k-points) on 16 vCPUs (Intel Xeon).", "r²SCAN+SOC single point with band energies (14 atoms, 75 k-points, with a search for the band edges over many further k-points): 20 s on 16 vCPUs (Intel Xeon).", "HSE06+SOC single point with band energies (14 atoms, 3×3×3 k-mesh, bands at 2 k-points): 4.0 min on 16 vCPUs (Intel Xeon).", "Together these used 91 vCPU-minutes."]}}